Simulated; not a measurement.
{"formula": "KNaSmTaO5", "space_group": "P4/nmm", "property": "point defect", "of": {"defect": "W on Ta's site"}, "method": {"name": "HSE06 supercell at one k-point, with the atoms held where r²SCAN left them after a search in PBEsol, and corrected for its size", "program": "VASP 6.6.1, with our DFT code for the band gap and the permittivities, and pydefect 0.10.1 for the correction"}, "notes": ["Charges from +1 to −3 were calculated, in a supercell of 72 atoms whose images lie 11.4 Å apart. There, at one mean-value k-point, away from Γ, VASP relaxed 21 defect structures with PBEsol, and then, with r²SCAN, the best at each charge that the defect held. A relaxation stops, often at its first step in the second functional, once it is predicted to gain under 4 meV more in the first or 8 meV in the second, and that gain is counted. One that runs out of steps may have up to 50 meV left. The size correction (after Kumagai and Oba) uses a static permittivity of 12.2 to 12.8 by axis.", "Where W has a partly filled d or f shell, its levels are less sure, since its structures and spins come from semilocal functionals, and a hybrid too can misplace such a shell.", "Each charge's spin was chosen at a k-point that splits degenerate levels, and in PBEsol unless another came close there, so a higher one may be the true one. Only the nearest neighbours are listed, so longer bonds may be left out.", "The remaining notes are on the crystal's structure and ground state.", "Sm is calculated as trivalent, with its 4f electrons held in the core, so their moment and levels are left out. Its PAW file is pslibrary's, regenerated with an added f projector that was set by agreement with VASP.", "Sm's empty 4f level may really lie below the conduction band, and narrow the gap.", "The gap in r²SCAN is usually too narrow, unless a real 4f level lies inside it.", "The ground state's values with spin–orbit coupling are our DFT code's without it, plus the changes that VASP finds in r²SCAN, since our DFT code can't add it with our PAW files that hold 4f electrons in the core."], "caution": "Some of these results are doubtful; see the notes after them.", "values": {"host_band_gap_eV": 5.08, "stable_charges": [1, 0, -1], "transition_levels": [{"charges": "+1/0", "above_valence_band_eV": 3.72, "below_conduction_band_eV": 1.36}, {"charges": "0/-1", "above_valence_band_eV": 5.05, "below_conduction_band_eV": 0.03}]}, "structure": {"origin_choice": 2, "cell": {"a": 5.691, "c": 8.226}, "sites": [["K", "2a", 0.75, 0.25, 0], ["Na", "2c", 0.25, 0.25, 0.2411], ["Sm", "2b", 0.75, 0.25, 0.5], ["Ta", "2c", 0.25, 0.25, 0.7407], ["O", "2c", 0.25, 0.25, 0.9649], ["O", "8j", 0.0187, 0.0187, 0.6693]], "relaxed_in": "r²SCAN", "starting_structure": "a calculated one from the Materials Project"}, "ground_state": {"method": "r²SCAN", "program": "our DFT code", "energy_above_hull_meV_per_atom": 0, "magnetic_order_without_4f_moments": "none"}, "notes_on_the_results": {"notes": ["VASP then ran HSE06 on four of the defect's structures and on the perfect cell, with the atoms held. Those are the states that were stable in r²SCAN or might become so, with any other spin that lay lowest in PBEsol but that neither of the two could hold, and the hybrid hasn't tested any other charge. The valence-band top is the perfect cell's highest level, moved by r²SCAN's step from its k-point to the true top, and the gap of 5.1 eV is HSE06's by our DFT code. These values leave out spin–orbit coupling, which hardly changes the ground state's gap. The 4f electrons of Sm are held in the core, so any band edge, level or trapping that they would bring is left out.", "As the Fermi level rises through the gap, the defect's charge goes from +1 to 0, then −1. (+1/0) lies 3.72 eV above the valence-band top and 1.36 eV below the conduction-band bottom. (0/−1) lies 5.05 eV above the valence-band top and 0.03 eV below the conduction-band bottom.", "Counting from the valence-band top, the study from r²SCAN's energies, in the same gap, has (+1/0) at 3.85 eV; (0/−1) at 4.92 eV.", "At a charge of +1, it has 5 O at 1.79 to 1.89 Å, where Ta had 5 O at 1.84 to 1.95 Å. At a charge of 0, with one unpaired electron and 84% of the atoms' spin on one W, it has 5 O at 1.79 to 1.96 Å, where Ta had 5 O at 1.84 to 1.95 Å. At a charge of −1, with two unpaired electrons and 78% of the atoms' spin on one W, it has 5 O at 1.87 to 2.03 Å, where Ta had 5 O at 1.84 to 1.95 Å.", "In r²SCAN another spin lay about as low at a charge of −1. The hybrid may not have been run with that spin, so such a charge may be more stable than it seems here.", "The level (0/−1) lies so near the conduction-band bottom that the charge −1 may not be stable. In such a compound of Ta, HSE06's gap may be too wide as well as too narrow, and the levels' depths err with it."], "on_the_method": {"known_error": "Twenty donors' levels were 0.13 eV from measured ones on average, but the eight deeper than 0.1 eV were 0.3 off and the worst 1.2."}}, "run_times": {"this_property": ["Our DFT code, r²SCAN single point (18 atoms, 36 k-points): 11 s on 4 vCPUs (Intel Xeon).", "Our DFT code, HSE06 single point (18 atoms, 32 k-points): 41 s on 16 vCPUs (Intel Xeon).", "Our DFT code, r²SCAN single point with band energies (18 atoms, 64 k-points, bands at 4 k-points): 17 s on 4 vCPUs (Intel Xeon).", "Our DFT code, r²SCAN DFPT Γ-point phonons, permittivity and Born charges with their ground state (18 atoms, 36 k-points): 3.5 min on 16 vCPUs (AMD EPYC).", "pydefect, finite-size charge corrections, 26 runs: 2 to 3 s each on 4 vCPUs, summing to 58 s.", "Its runs, timed or not, include those on the perfect crystal, and the semilocal search for the defect's structures."]}}